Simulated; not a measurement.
{"series": "Core levels after adsorption of the methylaluminium chlorides on amorphous Si₂N₂O with 1.7 NH₂, 3.4 OH and 3.4 NH per nm²", "what_changes": "the number of Cl", "about": "These values are gathered from the members' own records, and the series may have further members that aren't given here. A pair of members is compared in the methods that have both. The methods disagree on it if two put it in opposite orders, each by more than any stated margin, and it's otherwise too close to tell if one is within that margin. Signs are counted likewise. A percentage is null where the mean size is within the margin. Agreement between methods doesn't show that they're right.", "quantities": [{"quantity": "Al 2p3/2 binding energy from the clean face's vacuum level, in eV", "methods_and_checks": ["Plane-wave PAW DFT in VASP 6.6.1, as the difference of total energies with and without a core hole, corrected on a surface for the hole's periodic images. Each functional takes the same structure, which r²SCAN+rVV10 in our DFT code relaxed, mostly from a learned potential's proposal. Each element's binding energies are tied to one measured line, so the functionals' agreement on their size shows little, and it's their changes between members that test them. The runs have a frozen core, and on our test molecules r²SCAN's 2p shifts of Al, Si, P and S were on average 6 to 7% larger than all-electron PySCF's, by up to 0.6 eV, and some metals' were off by as large a share or more. A small shift whose initial- and final-state parts nearly cancel can be off by a larger one. A member with unlike atoms of an element gives the sort that its note names. Unless the quantity names an element, that atom can be of another element from one member to the next, as the one that binds comes first. Outside metals each face has its own zero, its vacuum level, so a change of binding energy between faces includes that of their potentials, and spectra wouldn't show it as it stands. Members can differ in their site and coverage, and their own records have the known errors."], "members": [{"member": "AlMe3", "note": "2p3/2 of Al in AlMe3, bonded to 3 C, and to O of the surface; its sort is unchecked against measurements", "r²SCAN": 77.19, "HSE06": 77.11, "PBEsol": 77.09}, {"member": "AlMe2Cl", "note": "2p3/2 of Al in AlMe2Cl, bonded to 2 C and Cl, and to O of the surface; its sort is unchecked against measurements", "r²SCAN": 78.45, "HSE06": 78.4, "PBEsol": 78.3}, {"member": "AlCl3", "note": "2p3/2 of Al in AlCl3, bonded to 3 Cl, and to O of the surface; its sort is unchecked against measurements", "r²SCAN": 79.03, "HSE06": 78.97, "PBEsol": 78.8}], "agreement": {"margin": 0.1, "all methods": {"on_each_member's_sign": {"agree": 3, "disagree": 0}, "on_each_pair's_order": {"agree": 3, "disagree": 0}}, "HSE06 against r²SCAN": {"on_each_member's_sign": {"agree": 3, "disagree": 0}, "on_each_pair's_order": {"agree": 3, "disagree": 0}, "mean_difference": -0.0633, "mean_absolute_difference_as_percent_of_the_mean_size": 0.1, "mean_absolute_difference_in_changes_between_members_as_percent_of_their_mean_size": 1.6}, "PBEsol against r²SCAN": {"on_each_member's_sign": {"agree": 3, "disagree": 0}, "on_each_pair's_order": {"agree": 3, "disagree": 0}, "mean_difference": -0.16, "mean_absolute_difference_as_percent_of_the_mean_size": 0.2, "mean_absolute_difference_in_changes_between_members_as_percent_of_their_mean_size": 7.1}}}, {"quantity": "shift of the named atom's line from the free molecule's, in eV", "methods_and_checks": ["Plane-wave PAW DFT in VASP 6.6.1, as the difference of total energies with and without a core hole, corrected on a surface for the hole's periodic images. Each functional takes the same structure, which r²SCAN+rVV10 in our DFT code relaxed, mostly from a learned potential's proposal. Each element's binding energies are tied to one measured line, so the functionals' agreement on their size shows little, and it's their changes between members that test them. The runs have a frozen core, and on our test molecules r²SCAN's 2p shifts of Al, Si, P and S were on average 6 to 7% larger than all-electron PySCF's, by up to 0.6 eV, and some metals' were off by as large a share or more. A small shift whose initial- and final-state parts nearly cancel can be off by a larger one. A member with unlike atoms of an element gives the sort that its note names. Unless the quantity names an element, that atom can be of another element from one member to the next, as the one that binds comes first. Outside metals each face has its own zero, its vacuum level, so a change of binding energy between faces includes that of their potentials, and spectra wouldn't show it as it stands. Members can differ in their site and coverage, and their own records have the known errors."], "members": [{"member": "AlMe3", "note": "2p3/2 of Al in AlMe3, bonded to 3 C, and to O of the surface; counted from free AlMe3's Al bonded to 3 C; its sort is unchecked against measurements", "r²SCAN": -2.15, "HSE06": -2.19, "PBEsol": -2.22}, {"member": "AlMe2Cl", "note": "2p3/2 of Al in AlMe2Cl, bonded to 2 C and Cl, and to O of the surface; counted from free AlMe2Cl's Al bonded to 2 C and Cl; its sort is unchecked against measurements", "r²SCAN": -2.01, "HSE06": -2.04, "PBEsol": -2.07}, {"member": "AlCl3", "note": "2p3/2 of Al in AlCl3, bonded to 3 Cl, and to O of the surface; counted from free AlCl3's Al bonded to 3 Cl; its sort is unchecked against measurements", "r²SCAN": -3.61, "HSE06": -3.67, "PBEsol": -3.61}], "agreement": {"margin": 0.1, "all methods": {"on_each_member's_sign": {"agree": 3, "disagree": 0}, "on_each_pair's_order": {"agree": 3, "disagree": 0}}, "HSE06 against r²SCAN": {"on_each_member's_sign": {"agree": 3, "disagree": 0}, "on_each_pair's_order": {"agree": 3, "disagree": 0}, "mean_difference": -0.0433, "mean_absolute_difference_as_percent_of_the_mean_size": 1.7, "mean_absolute_difference_in_changes_between_members_as_percent_of_their_mean_size": 1.9}, "PBEsol against r²SCAN": {"on_each_member's_sign": {"agree": 3, "disagree": 0}, "on_each_pair's_order": {"agree": 3, "disagree": 0}, "mean_difference": -0.0433, "mean_absolute_difference_as_percent_of_the_mean_size": 1.7, "mean_absolute_difference_in_changes_between_members_as_percent_of_their_mean_size": 4.4}}}, {"quantity": "C 1s binding energy from the clean face's vacuum level, in eV", "methods_and_checks": ["Plane-wave PAW DFT in VASP 6.6.1, as the difference of total energies with and without a core hole, corrected on a surface for the hole's periodic images. Each functional takes the same structure, which r²SCAN+rVV10 in our DFT code relaxed, mostly from a learned potential's proposal. Each element's binding energies are tied to one measured line, so the functionals' agreement on their size shows little, and it's their changes between members that test them. The runs have a frozen core, and on our test molecules r²SCAN's 2p shifts of Al, Si, P and S were on average 6 to 7% larger than all-electron PySCF's, by up to 0.6 eV, and some metals' were off by as large a share or more. A small shift whose initial- and final-state parts nearly cancel can be off by a larger one. A member with unlike atoms of an element gives the sort that its note names. Unless the quantity names an element, that atom can be of another element from one member to the next, as the one that binds comes first. Outside metals each face has its own zero, its vacuum level, so a change of binding energy between faces includes that of their potentials, and spectra wouldn't show it as it stands. Members can differ in their site and coverage, and their own records have the known errors."], "members": [{"member": "AlMe3", "note": "1s of C in AlMe3, bonded to 3 H and Al; its sort is unchecked against measurements", "r²SCAN": 287.87, "HSE06": 287.89, "PBEsol": 287.94}, {"member": "AlMe2Cl", "note": "1s of C in AlMe2Cl, bonded to 3 H and Al; its sort is unchecked against measurements", "r²SCAN": 287.94, "HSE06": 287.98, "PBEsol": 288.01}], "agreement": {"margin": 0.1, "all methods": {"on_each_member's_sign": {"agree": 2, "disagree": 0}, "on_each_pair's_order": {"agree": 0, "disagree": 0, "too_close_to_tell": 1}}, "HSE06 against r²SCAN": {"on_each_member's_sign": {"agree": 2, "disagree": 0}, "on_each_pair's_order": {"agree": 0, "disagree": 0, "too_close_to_tell": 1}, "mean_difference": 0.03, "mean_absolute_difference_as_percent_of_the_mean_size": 0.0, "mean_absolute_difference_in_changes_between_members_as_percent_of_their_mean_size": null}, "PBEsol against r²SCAN": {"on_each_member's_sign": {"agree": 2, "disagree": 0}, "on_each_pair's_order": {"agree": 0, "disagree": 0, "too_close_to_tell": 1}, "mean_difference": 0.07, "mean_absolute_difference_as_percent_of_the_mean_size": 0.0, "mean_absolute_difference_in_changes_between_members_as_percent_of_their_mean_size": null}}}, {"quantity": "shift from the substrate's own line, of a surface atom that the species has changed, in eV", "methods_and_checks": ["Plane-wave PAW DFT in VASP 6.6.1, as the difference of total energies with and without a core hole, corrected on a surface for the hole's periodic images. Each functional takes the same structure, which r²SCAN+rVV10 in our DFT code relaxed, mostly from a learned potential's proposal. Each element's binding energies are tied to one measured line, so the functionals' agreement on their size shows little, and it's their changes between members that test them. The runs have a frozen core, and on our test molecules r²SCAN's 2p shifts of Al, Si, P and S were on average 6 to 7% larger than all-electron PySCF's, by up to 0.6 eV, and some metals' were off by as large a share or more. A small shift whose initial- and final-state parts nearly cancel can be off by a larger one. A member with unlike atoms of an element gives the sort that its note names. Unless the quantity names an element, that atom can be of another element from one member to the next, as the one that binds comes first. Outside metals each face has its own zero, its vacuum level, so a change of binding energy between faces includes that of their potentials, and spectra wouldn't show it as it stands. Members can differ in their site and coverage, and their own records have the known errors."], "members": [{"member": "AlMe3", "note": "1s of surface O bonded to H and Si, and to Al of the species; its sort is unchecked against measurements", "r²SCAN": 1.39, "HSE06": 1.38, "PBEsol": 1.29}, {"member": "AlMe2Cl", "note": "1s of surface O bonded to H and Si, and to Al of the species; its sort is unchecked against measurements", "r²SCAN": 1.48, "HSE06": 1.48, "PBEsol": 1.37}, {"member": "AlCl3", "note": "1s of surface O bonded to Si, and to Al of the species; its sort is unchecked against measurements", "r²SCAN": -0.55, "HSE06": -0.56, "PBEsol": -0.49}], "agreement": {"margin": 0.1, "all methods": {"on_each_member's_sign": {"agree": 3, "disagree": 0}, "on_each_pair's_order": {"agree": 2, "disagree": 0, "too_close_to_tell": 1}}, "HSE06 against r²SCAN": {"on_each_member's_sign": {"agree": 3, "disagree": 0}, "on_each_pair's_order": {"agree": 2, "disagree": 0, "too_close_to_tell": 1}, "mean_difference": -0.00667, "mean_absolute_difference_as_percent_of_the_mean_size": 0.6, "mean_absolute_difference_in_changes_between_members_as_percent_of_their_mean_size": 0.5}, "PBEsol against r²SCAN": {"on_each_member's_sign": {"agree": 3, "disagree": 0}, "on_each_pair's_order": {"agree": 2, "disagree": 0, "too_close_to_tell": 1}, "mean_difference": -0.05, "mean_absolute_difference_as_percent_of_the_mean_size": 7.9, "mean_absolute_difference_in_changes_between_members_as_percent_of_their_mean_size": 8.4}}}, {"quantity": "Cl 2p3/2 binding energy from the clean face's vacuum level, in eV", "methods_and_checks": ["Plane-wave PAW DFT in VASP 6.6.1, as the difference of total energies with and without a core hole, corrected on a surface for the hole's periodic images. Each functional takes the same structure, which r²SCAN+rVV10 in our DFT code relaxed, mostly from a learned potential's proposal. Each element's binding energies are tied to one measured line, so the functionals' agreement on their size shows little, and it's their changes between members that test them. The runs have a frozen core, and on our test molecules r²SCAN's 2p shifts of Al, Si, P and S were on average 6 to 7% larger than all-electron PySCF's, by up to 0.6 eV, and some metals' were off by as large a share or more. A small shift whose initial- and final-state parts nearly cancel can be off by a larger one. A member with unlike atoms of an element gives the sort that its note names. Unless the quantity names an element, that atom can be of another element from one member to the next, as the one that binds comes first. Outside metals each face has its own zero, its vacuum level, so a change of binding energy between faces includes that of their potentials, and spectra wouldn't show it as it stands. Members can differ in their site and coverage, and their own records have the known errors."], "members": [{"member": "AlMe2Cl", "note": "2p3/2 of Cl in AlMe2Cl, bonded to Al; its sort is unchecked against measurements", "r²SCAN": 203.94, "HSE06": 203.91, "PBEsol": 203.96}, {"member": "AlCl3", "note": "2p3/2 of Cl in AlCl3, bonded to Al; its sort is unchecked against measurements", "r²SCAN": 203.25, "HSE06": 203.23, "PBEsol": 203.29}], "agreement": {"margin": 0.1, "all methods": {"on_each_member's_sign": {"agree": 2, "disagree": 0}, "on_each_pair's_order": {"agree": 1, "disagree": 0}}, "HSE06 against r²SCAN": {"on_each_member's_sign": {"agree": 2, "disagree": 0}, "on_each_pair's_order": {"agree": 1, "disagree": 0}, "mean_difference": -0.025, "mean_absolute_difference_as_percent_of_the_mean_size": 0.0, "mean_absolute_difference_in_changes_between_members_as_percent_of_their_mean_size": 1.4}, "PBEsol against r²SCAN": {"on_each_member's_sign": {"agree": 2, "disagree": 0}, "on_each_pair's_order": {"agree": 1, "disagree": 0}, "mean_difference": 0.03, "mean_absolute_difference_as_percent_of_the_mean_size": 0.0, "mean_absolute_difference_in_changes_between_members_as_percent_of_their_mean_size": 2.9}}}]}